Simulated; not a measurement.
{"formula": "RbTe3", "space_group": "C2/m", "property": "spin–orbit splittings at the band edges", "method": {"name": "r²SCAN with spin–orbit coupling", "program": "dft", "known_error": "In our tests on 11 semiconductors with no atom heavier than tellurium, r²SCAN's split-off energies were typically 5% under the measured ones (in Carrier and Wei, arXiv:cond-mat/0403409), while its gaps are usually too narrow, and its spin splittings have had only one test against measurement (Sakano et al., arXiv:1205.3005)."}, "notes": ["The bands, and so the gap, were made self-consistent with spin–orbit coupling, with no atom moved."], "caution": "The crystal's structure or ground state is in some doubt; see the notes after the results.", "values": {"r²SCAN_gap_without_the_coupling_eV": 0.08, "r²SCAN_gap_with_the_coupling_eV": 0.0}, "structure": {"cell": {"a": 11.871, "b": 10.072, "c": 6.029, "beta": 118.98}, "sites": [["Rb", "4i", 0.1998, 0, 0.0168], ["Te", "4i", 0.4389, 0, 0.7159], ["Te", "8j", 0.0991, 0.2139, 0.4335]], "relaxed_in": "r²SCAN+rVV10", "starting_structure": "a calculated one from the Alexandria database"}, "ground_state": {"method": "r²SCAN+rVV10", "program": "dft", "energy_above_hull_meV_per_atom": 84, "magnetic_order": "none"}, "notes_on_the_results": {"notes": ["With the coupling any gap is under 0.05 eV in this functional, so there are no band edges to tell of.", "HSE06 with the coupling keeps a gap, of 0.21 eV.", "The remaining notes are on the crystal's structure and ground state.", "In r²SCAN+rVV10, a gap as narrow as this crystal's is often half the real one, or less.", "Spin–orbit coupling takes the ground state's density of states at the Fermi level from 0.00 to 0.03 per eV per atom."]}, "run_times": {"this_property": ["r²SCAN single point, 2 runs (8 atoms): 8 s (32 k-points) and 17 s (120 k-points) on 4 vCPUs (Intel Xeon).", "r²SCAN single point with band energies, 2 runs (8 atoms, 75 k-points): 13 s (bands at 112 k-points) and 18 s (bands at 88 k-points) on 16 vCPUs (Intel Xeon).", "r²SCAN single point with band energies, 3 runs (8 atoms, 75 k-points): from 18 s (bands at 30 k-points) to 27 s (bands at 45 k-points) on 4 vCPUs (Intel Xeon), summing to 63 s.", "r²SCAN+SOC single point with band energies (8 atoms, 45 k-points, with a search for the band edges over many further k-points): 14 s on 16 vCPUs (Intel Xeon).", "Together these used 18 vCPU-minutes."]}}